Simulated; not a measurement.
{"formula": "Sc3Rh2In3", "space_group": "P-62m", "property": "orbital make-up of the electronic states", "method": {"name": "r²SCAN, with Löwdin's projections of the states", "program": "our DFT code", "known_error": "In our tests on 61 crystals, our DFT code and VASP agreed within 0.05 eV on a centre and 1 point on a share nine times in ten, but another choice of orbitals often changes a share by 10 to 60% of itself, and typically moves a centre by 0.1 eV, or by 0.3 for an early metal's d and 0.7 for a metal's p."}, "notes": ["Our DFT code projects the states on free atoms' orbitals, made orthogonal by Löwdin's method, and our own script averages over energy, so counts and shares are approximate.", "A shell's centre is the mean energy of the middle 80% of its filled states, over all its element's atoms, and its marks are the means around their 10% and 90% points. Its count includes its share of the bonds, so a formally empty shell has one too.", "Energies are from the Fermi level, and states are counted down to −12 eV, or −17 for Sc 3d, In 5s and In 5p. A shell may have gaps between its marks, so its centre is a mean and needn't be a level. Weight in a distant band can pull a mark far out, and the centre too.", "Densities of states are of both spins, and are converged to about 5%, except beside narrow peaks and in dips. Those at the Fermi level are averaged over about 0.1 eV, so beside a steep edge they take in its tail.", "The rest of the states lies in shells that aren't named, such as most elements' outer s, or in no orbital, as between the atoms. Most metals' empty p shells aren't projected on, so their neighbours' counts and shares take in part of that weight.", "The d shell of Sc is wide enough to take in part of the neighbours' states, so its weight in the filled states and at the Fermi level can be too high.", "These states are calculated without spin–orbit coupling, which would split In 5p."], "values": {"filled_shells": {"Sc 3d": {"electrons_per_atom": 1.8, "centre_eV": -1.99, "lower_mark_eV": -4.5, "upper_mark_eV": -0.3}, "Rh 4d": {"electrons_per_atom": 8.5, "centre_eV": -2.42, "lower_mark_eV": -3.4, "upper_mark_eV": -1.2}, "In 5s": {"electrons_per_atom": 1.1, "centre_eV": -5.86, "lower_mark_eV": -8.3, "upper_mark_eV": -1.9}, "In 5p": {"electrons_per_atom": 2.3, "centre_eV": -2.72, "lower_mark_eV": -6.3, "upper_mark_eV": -0.4}}, "states_at_the_fermi_level_per_eV_per_atom": 0.56, "mean_states_per_eV_per_atom_in_ranges_from_the_fermi_level": {"−1.5 to 0 eV": 0.62, "−0.3 to 0 eV": 0.57, "0 to 0.3 eV": 0.54, "0 to 1.5 eV": 0.48}, "shares_at_the_fermi_level_percent": {"Sc 3d": 40, "In 5p": 32, "Rh 4d": 17, "In 5s": 2, "the rest": 9}, "states_at_the_fermi_level_per_eV_per_atom_of_its_element": {"Sc 3d": 0.6, "Rh 4d": 0.39, "In 5s": 0.031, "In 5p": 0.47}}, "structure": {"cell": {"a": 7.398, "c": 3.333}, "sites": [["Sc", "3f", 0.4221, 0, 0], ["Rh", "2d", "1/3", "2/3", 0.5], ["In", "3g", 0.7645, 0, 0.5]], "relaxed_in": "r²SCAN", "starting_structure": "a calculated one, made by putting other elements into a structure from the Materials Project or the Crystallography Open Database and relaxing it with the learned potential PET-OMat"}, "ground_state": {"method": "r²SCAN", "program": "our DFT code", "energy_above_hull_meV_per_atom": 22, "magnetic_order": "none"}, "notes_on_the_results": {"notes": ["Within 1.5 eV of the Fermi level the density of states, per eV and atom and averaged over about 0.1 eV, is highest (0.88) at −0.40 eV. It stays above half of that from −0.58 to +0.78 eV. Within 1.5 eV of the Fermi level it is lowest (0.37) at +1.00 eV."]}, "run_times": {"this_property": ["Our DFT code, r²SCAN single point with density of states (8 atoms, 396 k-points, 2,000-point k-mesh for the density of states): 72 s on 4 vCPUs (AMD EPYC)."]}}